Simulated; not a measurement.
{"formula": "Mn2CoGe", "space_group": "Imm2", "property": "core-level shift in X-ray photoemission", "of": {"line": "Co 2p", "reference": "CoTe₂, in space group 164"}, "method": {"name": "r²SCAN without spin–orbit coupling, with a core electron lifted to the Fermi level on one atom in a supercell of 32 atoms, and the valence electrons relaxed (ΔSCF). Our own script subtracts the reference crystal's result", "program": "VASP 6.6.1", "known_error": "Our only tests on magnets were ten lines of Fe, Co, Ni, NiO, Co₃Sn₂S₂, CuBi₂O₄ and VN (to which r²SCAN gives moments), of which divalent Cu's lay 1.5 eV below the measured one, and the others from 0.7 below to 0.4 above, while in ionic oxides without moments most lines were about 1 eV too high."}, "notes": ["A positive shift is a higher binding energy than the reference's. The initial-state part is from the level's depth in the ground state, and the screening part is positive where the hole is screened less well than in the reference. Satellites, vibrations and surfaces are left out.", "The level's depth is from the crystal's own cell, and the screening part from two runs of the supercell with the same settings, with the hole and without. There the hole's atom is a species of its own, and the others may have softer PAW files.", "The reference was calculated at its structure as relaxed in r²SCAN+rVV10.", "The remaining notes are on the crystal's structure and ground state.", "r²SCAN puts the magnetic metals Cr, Fe and Co too low in energy beside many of their compounds, so one that has been made can seem unstable, most of all where that element is among its competing phases.", "r²SCAN can give a metal moments that are too large, or that the real one lacks, and can choose the wrong order.", "r²SCAN's large moments on Mn made several metals' volumes over 5% too large in our tests."], "caution": "Some of these results are doubtful; see the notes after them.", "structure": {"cell": {"a": 3.333, "b": 3.971, "c": 7.92}, "sites": [["Mn", "2a", 0, 0, 0], ["Mn", "2b", 0, 0.5, 0.2506], ["Co", "2a", 0, 0, 0.5024], ["Ge", "2b", 0, 0.5, 0.7565]], "relaxed_in": "r²SCAN", "starting_structure": "a calculated one from the Materials Project"}, "values": {"binding_energy_from_the_fermi_level_eV": 778.28, "binding_energy_shift_eV": 0.22, "initial_state_part_eV": 0.88, "screening_part_eV": -0.66, "counted_from": "the Fermi level", "reference_counted_from": "the Fermi level"}, "ground_state": {"method": "r²SCAN", "program": "our DFT code", "energy_above_hull_meV_per_atom": 92, "magnetic_order": "antiferromagnetic"}, "notes_on_the_results": {"notes": ["The spins were started in the crystal's antiferromagnetic order. The reference, CoTe₂, is calculated with no moments allowed, so any shift includes what the moments themselves do. The calculated moment on Co, if it is real, would split the line into a multiplet. That is left out, since the level is averaged over both spins, so a spectrum's tallest peak may lie elsewhere. The hole changes its atom's valence moment from 1.8 to 0.4 μB. A real line then has satellites, and this is the energy of its best screened part.", "The remaining notes are on the crystal's structure and ground state.", "The crystal's relaxation began in space group F-43m with 4 atoms in the primitive cell, and didn't keep that symmetry.", "Against the structure on which the magnetic orders were first compared, the lowest one's relaxation strains the crystal by up to 27.9%."]}, "run_times": {"this_property": ["VASP, r²SCAN ground state with its core levels, 2 runs: 1.9 min (3 atoms, 3,600 k-points) and 11 min (8 atoms, 840 k-points, spin-polarised) on 16 vCPUs (AMD EPYC).", "VASP, r²SCAN ΔSCF core-level binding energy from a ground state and a core-hole run, 2 runs: 15 min (32 atoms, 60 k-points, spin-polarised) and 18 min (54 atoms, 25 k-points) on 16 vCPUs.", "Together these used 12 vCPU-hours.", "Its runs, timed or not, include those on its reference."]}}